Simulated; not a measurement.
{"material": "amorphous Ge₂₈Sb₁₆Te₅₆", "family": "selector and phase-change alloys", "design": {"base": "Te", "second": "Ge", "second_percent": 28, "third": "Sb", "third_percent": 16, "fourth": null, "fourth_percent": 0}, "nominal_atomic_percent": {"Ge": 28.0, "Sb": 16.0, "Te": 56.0}, "method": "One cell of this glass, which learned potentials quenched from the melt and DFT then relaxed. One cell's values scatter about the glass's. The melts were cooled under a load, which was chosen to bring six trial glasses near their measured densities. So fast a quench leaves more disorder than a real glass has, and the composition may really crystallise or unmix. VASP then calculated the cells in r²SCAN+rVV10 at one k-point, without spin. A cell counts as relaxed if no force is over 0.15 eV/Å. A learned potential proposes how the ions follow a strain or a field, and directions in which it slides are pinned. That can leave one cell's modulus a fifth too high. The moduli are Voigt's averages, an upper bound. Neighbours are counted within 0.4 Å of the sum of their covalent radii but not across four-membered rings, and their means are over the atoms. The mean bond length averages each kind of bond's median. The formation energy is from the elements' crystals and molecules, whose runs had their own cutoff and k-meshes, with no correction. The electrons' responses are plain r²SCAN's. The spectrum is of independent electrons on a finer mesh, with the empty bands raised by HSE06's shift. Tauc's line is fitted where α is 100,000 to 400,000 per cm. The index is at 1550 nm, from that spectrum alone. The index leaves out the defects' absorption, below the Tauc gap or under 0.25 eV in r²SCAN. A nearly gapless cell's index can be a fifth from the others'.", "check_against_measurements": {"summary": "Against measurements on chalcogenide films and glasses, this method's mean error, and its root-mean-square error in a change, were: density 3% low and 4% (32 cases, and 1 with no value); Young's modulus 14% low and 20% (32 cases); index 7% high and 11% (18 cases); dielectric constant κ 4% high and 24% (8 cases, and 2 with no value); Tauc gap 22% low and 29% (27 cases). Over amorphous materials of all sorts, they were 1% high and 2% for 50 bond lengths, and 1% high and 13% for 53 coordination numbers. Between like materials the Tauc gap did no better than predicting no change. There were too few cases to judge dielectric constant κ. No formation energy or thermal conductivity was compared.", "properties": {"density": {"bar": "met", "least_change_taken_as_resolved": "10%"}, "Young's modulus": {"bar": "missed, with an error in a change of 20%, against a bar of 13% and 44% for predicting no change", "least_change_taken_as_resolved": "22%"}, "refractive index": {"bar": "missed, with an error in a change of 11%, against a bar of 3.5% and 22% for predicting no change", "least_change_taken_as_resolved": "13%"}, "mean bond length": {"bar": "missed, with an error in a change of 2.7% among films, against a bar of 2% and 22% for predicting no change", "least_change_taken_as_resolved": "4%"}, "mean coordination number": {"bar": "missed, with an error in a change of 13% (15% among films), against a bar of 10% and 69% for predicting no change", "least_change_taken_as_resolved": "17%"}}, "failed": {"Tauc gap, between like materials": "an error in a change of 29%, against a bar of 9% and 24% for predicting no change"}}, "atoms_in_the_cell": {"Ge": 28, "Sb": 16, "Te": 56}, "density_g_per_cm3": 5.543, "youngs_modulus_gpa": 22.534, "mean_coordination": 2.84, "mean_bond_length_angstrom": 2.773, "formation_energy_ev_per_atom": 0.043, "static_dielectric_constant": 27.403, "refractive_index": 4.595, "tauc_gap_ev": 0.595, "bulk_modulus_gpa": 17.334, "shear_modulus_gpa": 8.779, "electronic_dielectric_constant": 16.349, "hse06_gap_between_levels_at_gamma_ev": 0.761, "failures": [], "structure_from_the_learned_potential": {"cubic_cell_side_angstrom": 14.764, "positions_angstrom": {"Ge": [[11.843, 12.113, 13.449], [13.01, 8.86, 12.911], [13.647, 6.131, 10.113], [4.179, 3.235, 8.558], [1.85, 6.324, 8.29], [0.091, 10.143, 1.196], [0.988, 2.694, 6.24], [9.341, 3.996, 2.375], [5.911, 12.77, 4.921], [0.006, 5.841, 0.179], [5.253, 7.183, 9.521], [5.158, 12.607, 13.34], [6.877, 6.378, 1.822], [14.413, 9.741, 8.319], [6.634, 6.227, 12.242], [1.473, 3.066, 2.324], [7.938, 4.256, 4.437], [8.608, 7.515, 5.203], [14.523, 0.917, 13.735], [10.995, 3.435, 8.647], [0.048, 3.911, 9.407], [4.375, 10.527, 7.709], [14.688, 10.032, 4.434], [9.928, 9.636, 8.577], [7.788, 6.672, 9.75], [8.837, 0.545, 13.104], [10.069, 13.558, 9.143], [7.425, 3.181, 10.169]], "Sb": [[4.641, 0.781, 11.246], [12.989, 4.809, 3.507], [12.822, 9.182, 2.587], [4.244, 7.243, 13.119], [4.15, 1.908, 4.249], [7.283, 10.962, 10.833], [1.195, 11.892, 12.663], [10.925, 11.24, 3.252], [2.804, 14.436, 5.604], [6.145, 10.358, 1.746], [8.184, 3.429, 0.03], [12.794, 0.649, 7.377], [11.73, 0.568, 1.088], [2.769, 2.97, 13.458], [12.406, 7.236, 5.814], [7.796, 0.522, 2.907]], "Te": [[12.976, 1.924, 9.943], [7.661, 8.53, 7.534], [0.4, 1.288, 4.148], [9.583, 13.025, 11.678], [8.318, 11.905, 8.087], [11.22, 2.038, 13.533], [4.964, 10.376, 4.983], [12.473, 12.84, 8.493], [4.635, 9.322, 11.012], [1.787, 11.407, 8.126], [14.331, 12.523, 0.175], [5.757, 3.731, 1.391], [0.771, 8.026, 10.167], [6.566, 4.429, 8.053], [2.083, 1.01, 0.648], [11.675, 6.984, 8.546], [10.839, 6.14, 2.218], [13.72, 4.138, 6.883], [14.664, 12.289, 5.795], [2.037, 10.272, 2.896], [5.675, 0.335, 13.875], [1.063, 14.532, 11.688], [4.427, 12.733, 10.803], [7.095, 0.665, 9.828], [1.447, 0.718, 7.905], [6.827, 1.997, 5.362], [10.622, 1.927, 3.413], [9.115, 8.835, 11.167], [9.747, 5.034, 6.173], [8.487, 13.177, 4.675], [3.201, 11.851, 0.008], [0.376, 8.135, 6.216], [9.711, 4.053, 10.92], [0.145, 3.41, 12.614], [6.192, 6.17, 4.624], [2.682, 5.229, 0.37], [12.998, 10.841, 11.243], [3.17, 4.159, 6.129], [8.432, 8.981, 2.441], [11.169, 9.668, 14.546], [5.005, 14.032, 2.786], [6.007, 3.641, 12.292], [3.415, 5.278, 10.286], [4.702, 7.939, 1.161], [3.949, 7.765, 7.279], [0.707, 8.676, 13.908], [7.206, 11.075, 13.884], [11.077, 9.813, 5.761], [12.291, 6.423, 12.328], [9.391, 13.732, 0.611], [5.12, 13.786, 7.172], [12.61, 13.362, 4.029], [0.321, 6.571, 2.887], [9.866, 1.072, 7.709], [8.536, 6.188, 14.062], [13.754, 3.36, 1.209]]}}, "structure_relaxed_by_dft": {"cubic_cell_side_angstrom": 14.938, "positions_angstrom": {"Ge": [[11.791, 11.811, 13.559], [13.208, 8.739, 13.055], [13.885, 6.128, 10.113], [4.264, 3.313, 8.572], [1.915, 6.457, 8.343], [14.916, 10.289, 1.176], [1.118, 2.775, 6.303], [9.408, 4.035, 2.449], [5.933, 12.925, 4.967], [14.881, 5.892, 0.302], [5.241, 7.277, 9.686], [5.067, 12.805, 13.477], [6.954, 6.442, 1.894], [14.606, 9.818, 8.435], [6.787, 6.162, 12.369], [1.487, 3.117, 2.414], [8.056, 4.333, 4.541], [8.74, 7.628, 5.253], [14.622, 0.924, 13.9], [11.172, 3.39, 8.782], [0.125, 3.844, 9.515], [4.444, 10.786, 7.717], [14.75, 10.249, 4.48], [9.891, 9.875, 8.676], [7.773, 6.772, 9.804], [9.154, 0.839, 13.213], [10.308, 13.85, 9.266], [7.47, 3.112, 10.307]], "Sb": [[4.6, 0.701, 11.288], [13.098, 4.986, 3.645], [12.871, 9.202, 2.492], [4.347, 7.116, 13.351], [4.286, 2.01, 4.289], [7.169, 10.906, 11.021], [1.163, 12.039, 12.72], [11.145, 11.371, 3.299], [2.897, 14.671, 5.612], [6.313, 10.421, 1.741], [8.203, 3.411, 0.107], [13.036, 0.633, 7.457], [11.842, 0.733, 1.206], [2.754, 2.949, 13.647], [12.538, 7.451, 5.896], [7.917, 0.481, 2.931]], "Te": [[13.167, 1.886, 10.066], [7.72, 8.674, 7.56], [0.474, 1.312, 4.249], [10.474, 13.758, 11.871], [8.402, 12.196, 8.389], [11.296, 2.446, 13.989], [4.917, 10.554, 5.024], [12.595, 12.94, 8.389], [4.651, 9.32, 11.379], [1.8, 11.517, 8.248], [14.237, 12.579, 14.892], [5.768, 3.908, 1.452], [0.816, 8.073, 10.261], [6.693, 4.5, 8.216], [1.979, 1.048, 0.703], [11.923, 7.225, 8.669], [10.977, 6.135, 2.154], [14.005, 4.158, 6.979], [0.014, 12.461, 5.909], [1.905, 10.567, 2.893], [5.635, 0.365, 13.913], [1.022, 14.701, 11.865], [4.307, 12.818, 10.941], [7.131, 0.584, 9.974], [1.653, 0.815, 7.963], [6.927, 2.031, 5.423], [10.658, 1.958, 3.581], [9.113, 8.934, 11.267], [9.878, 5.151, 6.237], [8.518, 13.289, 4.708], [3.082, 12.012, 14.897], [0.379, 8.286, 6.241], [9.808, 3.851, 11.062], [0.138, 3.399, 12.756], [6.319, 6.299, 4.686], [2.64, 5.233, 0.371], [12.974, 10.714, 11.359], [3.316, 4.268, 6.109], [8.589, 9.144, 2.478], [11.354, 9.262, 14.822], [5.048, 14.242, 2.841], [6.051, 3.62, 12.434], [3.433, 5.318, 10.347], [4.779, 8.061, 1.127], [4.035, 7.945, 7.432], [0.705, 8.713, 14.14], [7.211, 11.349, 14.014], [11.287, 10.073, 5.883], [12.431, 6.374, 12.301], [9.528, 14.076, 0.556], [5.192, 13.94, 7.247], [13.028, 13.419, 3.868], [0.367, 6.615, 2.941], [10.101, 1.087, 7.661], [8.7, 6.094, 14.235], [13.909, 3.392, 1.423]]}}, "run_times": ["melt and quench on a learned NEP in LAMMPS, and an anneal on PET-MAD-S 1.6, 6 runs (100 atoms): 822 to 1,520 s each on 4 vCPUs (AMD EPYC, Intel Xeon).", "r²SCAN+rVV10 relaxation in VASP, 5 runs (100 atoms): 903 to 1,529 s each on 16 vCPUs (AMD EPYC, Intel Xeon).", "r²SCAN response to a field in VASP, 3 runs (100 atoms): 2,218 to 4,909 s each on 16 vCPUs (AMD EPYC, Intel Xeon).", "r²SCAN+rVV10 force constants in VASP, 3 runs (100 atoms): 561 to 752 s each on 16 vCPUs (AMD EPYC).", "r²SCAN+rVV10 elastic constants in VASP, 5 runs (100 atoms): 1,566 to 2,157 s each on 16 vCPUs (AMD EPYC, Intel Xeon).", "HSE06 levels in VASP, 3 runs (100 atoms): 180 to 255 s each on 16 vCPUs (AMD EPYC, Intel Xeon).", "r²SCAN optical spectrum in VASP, 3 runs (100 atoms): 491 to 988 s each on 16 vCPUs (AMD EPYC, Intel Xeon)."]}